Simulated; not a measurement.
{"formula": "SrYCuTeSe2", "space_group": "Cmcm", "property": "band gap", "method": {"name": "HSE06, without phonons or spin–orbit coupling, but for the values that name the coupling", "program": "dft", "known_error": "In our tests on 80 compounds of Cu or Ag, HSE06 missed the measured gap by 0.35 eV on average, and was usually too narrow."}, "notes": ["The change that spin–orbit coupling makes to the gap is from HSE06 made self-consistent with it.", "Coordinates of k are in the reciprocal axes of the conventional cell."], "structure": {"cell": {"a": 4.127, "b": 13.916, "c": 11.101}, "sites": [["Sr", "4c", 0, 0.2251, 0.25], ["Y", "4a", 0, 0, 0], ["Cu", "4c", 0, 0.5261, 0.25], ["Te", "4c", 0, 0.9097, 0.25], ["Se", "8f", 0, 0.3689, 0.5724]], "relaxed_in": "r²SCAN+rVV10", "starting_structure": "a calculated one from the Open Quantum Materials Database"}, "values": {"band_gap_eV": 1.55, "gap_type": "indirect", "valence_top_at": "Γ", "conduction_bottom_at": "zone-boundary point k = (0, 1, 0)", "least_direct_gap_eV": 1.65, "least_direct_gap_at": "zone-boundary point k = (0, 1, 0)", "band_gap_with_spin_orbit_eV": 1.42, "least_direct_gap_with_spin_orbit_eV": 1.53}, "ground_state": {"method": "r²SCAN+rVV10", "program": "dft", "energy_above_hull_meV_per_atom": 31, "band_gap_eV": 1.08, "band_gap_with_spin_orbit_eV": 0.99, "magnetic_order": "none"}, "run_times": {"this_property": ["HSE06 single point with band energies (12 atoms, 81 k-points, bands at 3 k-points): 67 s on 16 vCPUs (AMD EPYC).", "HSE06 single point (12 atoms, 12 k-points): 14 s on 16 vCPUs (AMD EPYC).", "HSE06+SOC single point (12 atoms, 12 k-points): 55 s on 16 vCPUs (AMD EPYC).", "Together these used 36 vCPU-minutes."]}}